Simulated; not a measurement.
{"formula": "MoMnP", "space_group": "Pnma", "property": "altermagnetism and spin splitting", "method": {"name": "r²SCAN", "program": "The DFT code and BoltzTraP2 26.3.1", "known_error": "Its classing of a given order agreed with a second analysis for all 137 antiferromagnets in our tests, and r²SCAN overstated the largest splitting by 40% in the one metal that we set against photoemission (Yang et al., arXiv:2405.12575)."}, "notes": ["The remaining notes are on the crystal's structure and ground state.", "r²SCAN can give a metal moments that are too large, or that the real one lacks, and can choose the wrong order."], "values": {"is_altermagnet": true, "largest_spin_moment_within_a_sphere_μB": 2.31, "wave_type": "d", "mean_splitting_in_the_top_1_eV_of_filled_states_eV": 0.077, "mean_splitting_in_the_bottom_1_eV_of_empty_states_eV": 0.058, "largest_splitting_in_those_filled_states_eV": 0.544, "largest_spin_polarisation_of_a_current_percent": 15, "is_clearly_below_other_sorts_of_order": null, "best_other_order_less_best_altermagnet_meV_per_magnetic_atom": 41}, "structure": {"cell": {"a": 5.844, "b": 3.699, "c": 7.053}, "sites": [["Mo", "4c", 0.0412, 0.25, 0.1687], ["Mn", "4c", 0.1385, 0.25, 0.5544], ["P", "4c", 0.2524, 0.25, 0.8664]], "relaxed_in": "r²SCAN", "starting_structure": "a calculated one, made by putting other elements into a structure from the Materials Project or the Crystallography Open Database and relaxing it with the learned potential PET-OMat"}, "ground_state": {"method": "r²SCAN", "program": "dft", "energy_above_hull_meV_per_atom": 9, "magnetic_order": "antiferromagnetic"}, "notes_on_the_results": {"notes": ["In the calculated order, spins are parallel out to 3.70 Å, and opposed in all of the Mn–Mn pairs at 4.02 Å and in all at 4.19 Å. The real crystal's pattern can be another.", "It is an altermagnet, of d-wave type. No translation or inversion takes one spin's atoms to the other's, but a twofold screw rotation does. So the two spins' bands are split, with a sign that changes across two surfaces through Γ. Of the orders that were searched, the best that isn't an altermagnet lies 60 meV per Mn higher. That compares the best order of each sort on the structure and k-points of the search's rougher runs, and so leaves out what each gains by relaxing. An order that alternates from cell to cell is no altermagnet. For each of the 7 distinct ways to double the cell, the one that is most like this order was also run, with no atom moved from this order's own relaxed structure. The lowest of those, which alternates across the (001) planes, lies 41 meV per Mn higher. The energy that is given for the best other order counts the lowest of the doubled cells too.", "The splittings leave out spin–orbit coupling, and are between each band and the same band of the other spin at its k-point. A mean splitting is over a mesh of 1,009 k-points that is skewed to keep off the planes where symmetry allows no splitting. The largest splitting found in the top 1 eV of the filled states is 0.54 eV, between −0.90 and −0.36 eV from the Fermi level, at a point near k = (0.25, 0.26, 0.32). Bands are paired in order of energy, which understates a splitting where they cross. By BoltzTraP2, at 300 K and with one relaxation time for both spins, a current is polarised by up to 15%, one way roughly along [1 0 1] and the other way roughly along [1 0 −1]. Here k is in the reciprocal axes of the conventional cell."]}, "run_times": {"this_property": ["r²SCAN single point with band energies (12 atoms, 540 k-points, bands at 504 k-points, spin-polarised): 42 s on 16 vCPUs (AMD EPYC).", "BoltzTraP2, band interpolation and Boltzmann transport for one spin (12 atoms, 8 bands, 371 irreducible k-points): 3 s on 16 vCPUs (AMD EPYC).", "r²SCAN single point, 8 runs (spin-polarised): from 12 s (12 atoms, 256 k-points) to 32 s (24 atoms, 128 k-points) on 16 vCPUs (AMD EPYC), summing to 3.0 min.", "Together these used 59 vCPU-minutes."]}}